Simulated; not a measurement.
{"formula": "Mn3B4", "space_group": "Immm", "property": "magnetic moments under pressure", "method": {"name": "r²SCAN, from cells of slightly less and more volume with the shape and atoms relaxed, at 0 K", "program": "dft", "known_error": "In our tests of r²SCAN on three strongly magnetic metals, the net moment's fall with pressure was within 12% of the measured one in two of them, but three times too small in YFe₂, and in 29 crystals whose d ln m/d ln V was 1 or more, another meta-GGA found no magnetic order in half, and typically differed by a factor of two in the rest."}, "notes": ["r²SCAN can give V, Cr or Mn moments that are too large, or that the real metal lacks, and may then make it far too soft. In one test, on ten metals in which a third or more of the atoms were of those elements and had at least 1 μB, three bulk moduli were 24 to 43% below the measured ones, and the rest within 18%.", "The remaining notes are on the crystal's structure and ground state.", "r²SCAN can give a metal moments that are too large, or that the real one lacks, and can choose the wrong order."], "values": {"log_moment_slope_with_log_volume": 1.11, "hydrostatic_bulk_modulus_GPa": 239}, "structure": {"cell": {"a": 2.943, "b": 3.002, "c": 12.874}, "sites": [["Mn", "2a", 0, 0, 0], ["Mn", "4j", 0.5, 0, 0.1873], ["B", "4i", 0, 0, 0.4334], ["B", "4j", 0.5, 0, 0.3585]], "relaxed_in": "r²SCAN", "starting_structure": "a measured one from the Crystallography Open Database"}, "ground_state": {"method": "r²SCAN", "program": "dft", "energy_above_hull_meV_per_atom": 20, "magnetic_order": "ferromagnetic"}, "notes_on_the_results": {"notes": ["With 2% less and more volume (steps of 0.02 in ln V), and the shape and atoms relaxed, in the same magnetic order, the pressure changes by +4.95 and −4.60 GPa, which is a bulk modulus of 239 GPa. Each 1% of volume changes a by 0.27%, b by 0.43% and c by 0.30%.", "The integral of the spin density's size, which is 1.16 μB per atom, changes by −2.28% when squeezed and by +2.15% when stretched, so d ln m/d ln V is 1.11. The net moment changes by −0.121 and +0.108 μB per formula unit."]}, "run_times": {"this_property": ["r²SCAN relaxation in a fixed cell, 6 runs (7 atoms, 1,600 k-points, spin-polarised): from 23 s (3 steps) to 77 s (4 steps) on 16 vCPUs (AMD EPYC), summing to 4.3 min."]}}